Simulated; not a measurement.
{"formula": "La2Pd3Si2", "space_group": "C2/m", "property": "Bader charges", "method": {"name": "r²SCAN, with Bader's analysis of the density", "program": "our DFT code", "known_error": "In our tests on over 100 crystals, our DFT code's and VASP's mean charges of an element differed by 0.01 e in the median, and by about 0.3 e at most, in perchlorates, where our DFT code's match a calculation with all the electrons."}, "notes": ["Sites are numbered by element in the order of the structure's list, and are given only where an element's atoms differ by 0.05 e or more.", "A Bader charge is not an oxidation state: in a salt it's usually smaller, and in an alloy it also counts how the atoms share the space.", "Our own script averages the atoms' charges, and gives any maximum of the density on a bond between two like atoms of a non-metal or metalloid to those atoms.", "Electrons between the atoms, as in an electride, count as an atom's unless the density has a maximum there."], "values": {"mean_charges_e": {"La": 1.41, "Pd": -0.8, "Si": -0.22}, "charges_of_unlike_sites_e": {"Pd1": -0.69, "Pd2": -0.85}, "mean_basin_volumes_Å3": {"La": 22.3, "Pd": 20.6, "Si": 17.3}}, "structure": {"cell": {"a": 10.974, "b": 3.982, "c": 7.17, "beta": 115.79}, "sites": [["La", "4i", 0.3691, 0, 0.2332], ["Pd", "2a", 0, 0, 0], ["Pd", "4i", 0.144, 0, 0.4267], ["Si", "4i", 0.3505, 0, 0.7765]], "relaxed_in": "r²SCAN", "starting_structure": "a calculated one from the Alexandria database"}, "ground_state": {"method": "r²SCAN", "program": "our DFT code", "energy_above_hull_meV_per_atom": 95, "magnetic_order": "none"}, "notes_on_the_results": {"notes": ["The remaining notes are on the crystal's structure and ground state.", "Another structure of this formula, one built by analogy with a form of La₂Ni₃Si₂, in space group P2_1/c, lies 31 meV per atom below the crystal."]}, "run_times": {"this_property": ["Our DFT code, r²SCAN single point with Bader charges (7 atoms, 735 k-points): 18 s on 16 vCPUs (Intel Xeon)."]}}